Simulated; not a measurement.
{"formula": "Ni4Sn", "space_group": "Imma", "property": "plasma frequency and Fermi velocity", "method": {"name": "r²SCAN", "program": "The DFT code and BoltzTraP2 26.3.1", "known_error": "In our tests on 28 metals, its plasma frequencies missed the measured ones by 13% in the median and were mostly too high, most of all in the magnets Fe and FeSn, at 1.7 and 2.6 times the measured."}, "notes": ["BoltzTraP2 interpolated the bands from 711 irreducible k-points. The sums over the Fermi surface are at 300 K, without spin–orbit coupling. The plasma frequency is Drude's, unscreened. All electrons are taken to have one mean free path λ, which isn't calculated. Correlations that make electrons heavier are left out.", "These are the figures of the magnetic order that is given, and can change much with that order."], "caution": "The crystal's structure or ground state is in some doubt; see the notes after the results.", "values": {"plasma_frequency_eV": 3.97, "rms_fermi_velocity_1e5_m_per_s": 2.86, "resistivity_times_mean_free_path_1e-16_ohm_m2": 11.2, "lowest_plasma_frequency_eV": 3.74, "highest_plasma_frequency_eV": 4.26, "resistivity_times_mean_free_path_along_best_axis_1e-16_ohm_m2": 9.19, "resistivity_times_mean_free_path_along_worst_axis_1e-16_ohm_m2": 15.0, "spin_polarisation_of_current_percent": 53}, "structure": {"cell": {"a": 3.919, "b": 5.137, "c": 12.207}, "sites": [["Ni", "4a", 0, 0, 0], ["Ni", "4e", 0, 0.25, 0.3909], ["Ni", "8h", 0, 0.0206, 0.1976], ["Sn", "4e", 0, 0.25, 0.6079]], "relaxed_in": "r²SCAN", "starting_structure": "a calculated one from the Alexandria database"}, "ground_state": {"method": "r²SCAN", "program": "dft", "energy_above_hull_meV_per_atom": 73, "magnetic_order": "ferromagnetic"}, "notes_on_the_results": {"notes": ["The plasma frequency is 4.26 eV along a, 3.90 along b and 3.74 along c, with a root mean square of 3.97.", "The resistivity times λ is 9.19 × 10⁻¹⁶ Ω m² along a, 10.9 along b and 15.0 along c, with a harmonic mean of 11.2.", "The mean plasma frequency is 3.47 eV for the majority spin and 1.92 eV for the minority spin, which add in squares. In these sums the two spins have 0.26 and 0.64 states per eV and atom, with root-mean-square velocities of 4.66 and 1.64 × 10⁵ m/s. With one relaxation time, the current's spin polarisation is 53%, in favour of the majority spin.", "The remaining notes are on the crystal's structure and ground state.", "DFT often gives a metal weak moments that the real one lacks, so this one's may not be real."]}, "run_times": {"this_property": ["r²SCAN single point with band energies, 6 runs (10 atoms, 800 k-points, spin-polarised): from 32 s (bands at 308 k-points) to 56 s (bands at 320 k-points) on 16 vCPUs, summing to 4.5 min.", "BoltzTraP2, band interpolation and Boltzmann transport, 3 runs (10 atoms, 17 bands): from 6 s (110 irreducible k-points) to 11 s (711 irreducible k-points) on 4 vCPUs (AMD EPYC), summing to 24 s.", "Together these used 74 vCPU-minutes."]}}